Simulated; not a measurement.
{"film": "amorphous In–Ga oxide (In:Ga = 1:2)", "defect": "two H in an oxygen vacancy", "method": "Plane-wave PAW DFT in VASP 6.6.1, with the potentials In_d, Ga_d_GW, Zn, O and H, at 450 eV, in a periodic amorphous cell of about 72 metal atoms, made self-consistent at the one k-point (¼, ¼, ¼). Each run begins with a rough one in PBEsol, which in a charged cell gives a BRMIX warning, as it starts from neutral atoms. Every run is a single point at a structure that r²SCAN relaxed in our DFT code, in a cell that a learned potential had quenched. A defect's structure is a minimum from a search about one site. It needn't be the lowest there, nor its charge the stable one. The cell has one defect for about 100 O, and a uniform background cancels any charge. Its O are matched to the perfect film's by the least movement, which also names any vacant site, and a distance from the defect is from the nearest of that site and its H. r²SCAN and LAK are meta-GGAs, and HSE06 is a screened hybrid. A shift is a core electron's binding energy, as XPS sees it, less its element's mean in the perfect cell. An initial-state shift has no hole, and is that of the depth of r²SCAN's 1s level, for the metals too. A shift with the hole comes from the cost in total energy of taking an electron from one atom's O 1s, In 3d, Ga 2p or Zn 2p shell and out of the cell, while the valence electrons relax, without spin, and the atoms and the other core electrons are held. That cost less the 1s level's depth is set against its mean over eight O, or two atoms of that metal, drawn at random from the perfect cell, and the difference is added to the initial-state shift. A defect's cell is aligned with the perfect one on the levels of the half of the atoms that lie furthest from the defect. The atoms described are any hydroxyl's O, the nearest metal to any H on metal and, where electrons are trapped, the nearby metal or pair of metals whose spheres gain most s electrons in r²SCAN. Beside an H, those must also match the metals that hold the electrons in our DFT code. If that leaves no O or no metal, the most changed one is added, which is that within 4 Å whose 1s level the defect moves most, up or down. In, Ga and Zn count as bonded to O within 2.65, 2.35 and 2.5 Å, and to H within 2.45, 2.2 and 2.25, and H to O within 1.3.", "film's_making": "The film is modelled by 8 cubic, periodic and stoichiometric cells of 180 atoms, with no surface and no hydrogen of their own. A learned potential cooled each from a melt, at 10 K/ps from 1,900 to 700 K, at no pressure. r²SCAN relaxed the cells to zero pressure, though a cube keeps a shear stress of about 1 GPa, and aged them: it put a vacancy (neutral, and +2) or a proton at each O, or a hydride beside each metal atom, relaxed, undid that and relaxed again, and kept any form that was over 0.04 eV lower with no O–O or metal–metal bond. A wider search can still find lower ones. A sputtered or ALD film isn't made so, and its structure may differ.", "known_errors": "An initial-state shift can have the wrong sign beside a defect: in our first 450 or so defects, r²SCAN's hole added 0.4 to 1.0 eV at a hydroxyl, and took 0.3 to 1.0 eV from a metal with trapped electrons, 0.2 ± 0.1 from a hydride's metal and 0.1 ± 0.2 from an O beside a vacancy. Beside a charged defect that was alone, with no free carriers, the shifts would be roughly 0.2 eV higher for each positive charge and lower for each negative one, which can be 100% of them, and that isn't added. The few drawn atoms leave the zero of the shifts with a hole unsure by about 0.04 eV, or 8% of a shift of 0.5 eV. In five defects' cells, a cutoff of 600 eV or four k-points moved r²SCAN's shifts by at most 0.01 eV, or 2% of their mean size. Between gases, such shifts were within about 5% of those of PySCF with all electrons, though each metal had only two or three gases. No larger cell was tried, and no second code has repeated a film.", "lab_check": "Against hydroxyls' measured O 1s shifts in eight crystalline hydroxides and oxyhydroxides, r²SCAN's were 14% (0.16 eV) off on average, mostly too small, which passes our bar of 25%. LAK's and HSE06's were 12% off. In amorphous InGaZnO₄, ZnGa₂O₄ and ZnAl₂O₄, seven separations of O 1s from a metal's line, less the same in that metal's own oxide, were 92% (0.23 eV) off in r²SCAN, which misses that bar, though the sources themselves scatter by 0.1 to 0.3 eV. The shifts of metal–metal bonds in GaSe and InSe had the right sign and were 33% too small, but are too few for a test. No shift at a vacancy or a hydride was checked.", "series": "XPS shifts: pairs of H in oxygen vacancies in amorphous In–Ga oxide (In:Ga = 1:2)", "cell": {"name": "cell 5, site 73", "atoms_with_no_defect": "In24 Ga48 O108", "side_Å": 13.04, "film's_density_g/cm³": 5.82}, "charge": "0", "hydrogen_is": "two H on metals", "metals_about_the_vacant_site_in_the_perfect_film": "InGa2", "atoms_within_4_Å_of_the_defect_or_described_below,_by_their_numbers_in_this_cell,_xyz_in_Å": "the vacant site: 2.49 -2.18 2.48; H 179: 0.00 0.00 0.00; H 180: -0.37 -2.76 4.36; Ga 55: -0.58 -4.27 4.11; Ga 40: 0.10 -1.53 -0.12; O 177: 2.19 -3.14 3.82; Ga 48: 2.16 -1.31 4.22; In 4: 1.67 -3.85 1.73; O 96: 0.59 -1.97 1.65; Ga 29: 0.87 1.75 -0.78; In 1: -0.78 -1.19 3.00; O 139: 0.47 -0.83 4.73; O 155: 3.15 -2.95 0.55; Ga 31: -2.06 0.98 0.41; Ga 66: 4.61 -2.49 1.55; O 129: 2.27 0.48 -0.67; O 103: -2.03 0.04 -1.32; O 154: -0.79 2.31 -0.11; O 102: 4.39 -0.73 1.81; O 95: -1.12 0.71 2.14; O 137: -2.26 -3.69 2.84; O 166: 2.46 0.35 3.40; O 75: -1.81 -4.83 5.35; O 144: 5.05 -2.94 3.35; O 98: 1.10 -2.22 -1.46; O 178: 0.82 -5.24 5.31; O 157: 0.24 -5.05 2.64; O 109: -2.71 -1.07 3.77; In 6: 2.81 0.57 1.34; O 113: -1.47 -2.60 -0.43; In 3: -0.27 -0.90 -6.30; O 123: -0.09 1.76 -2.53; O 111: -1.52 -2.49 -5.82; O 146: 1.58 2.30 1.33; O 116: -2.98 -0.63 0.85; O 99: 3.68 -1.28 5.29; Ga 71: -3.57 -2.72 3.73; Ga 38: -1.32 0.44 -2.97; O 97: 3.47 -5.26 1.84; Ga 69: 2.43 -4.37 5.22; Ga 53: -2.75 -3.76 -6.45; Ga 50: -2.99 -1.53 -0.85; In 2: -0.10 2.42 2.60; Ga 33: 5.40 -1.46 4.54; O 172: -1.74 0.50 5.80; O 77: 1.65 -1.56 -5.57; Ga 25: -1.19 3.20 -1.89; O 165: -4.10 -3.11 5.45; O 74: 1.76 3.36 -1.19; O 173: -0.59 -1.07 -3.79", "atoms": [{"line": "O 1s of atom 103", "is": "the most changed O within 4 Å", "neighbours_(and_how_many_O_each_metal_has)": "Ga at 1.84 Å (4 O), Ga at 1.90 Å (5 O), Ga at 1.98 Å (5 O)", "from_the_defect_Å": 2.42, "in_the_perfect_film": "Ga at 1.90 Å (4 O), Ga at 1.94 Å (4 O), Ga at 2.16 Å (5 O), Ga at 2.17 Å (5 O)", "moved_from_there_Å": 0.59, "initial-state_shift_in_r²SCAN_eV": -0.53, "of_which_the_change_from_the_perfect_film_eV": -1.29, "shift_with_the_hole_eV": {"r²SCAN": -0.32, "LAK": -0.34, "HSE06": -0.34}}, {"line": "Ga 2p of atom 40", "is": "the nearest metal to an H on metal", "neighbours": "O at 1.81, 1.89 and 1.92 Å; H at 1.54 Å; nearest metal Ga at 2.93 Å", "from_the_defect_Å": 1.54, "in_the_perfect_film": "O at 1.79, 1.83, 1.90 and 1.92 Å; nearest metal Ga at 2.88 Å", "moved_from_there_Å": 0.6, "initial-state_shift_in_r²SCAN_eV": 0.0, "of_which_the_change_from_the_perfect_film_eV": -0.2, "shift_with_the_hole_eV": {"r²SCAN": -0.18, "LAK": -0.19, "HSE06": -0.21}}, {"line": "Ga 2p of atom 55", "is": "the nearest metal to an H on metal", "neighbours": "O at 1.84, 1.86, 2.08 and 2.18 Å; H at 1.54 Å; nearest metal Ga at 3.08 Å", "from_the_defect_Å": 1.54, "in_the_perfect_film": "O at 1.81, 1.85, 1.86 and 1.91 Å; nearest metal Ga at 2.74 Å", "moved_from_there_Å": 0.72, "initial-state_shift_in_r²SCAN_eV": 0.02, "of_which_the_change_from_the_perfect_film_eV": -0.16, "shift_with_the_hole_eV": {"r²SCAN": -0.16, "LAK": -0.14, "HSE06": -0.18}}], "other_atoms_within_4_Å": {"columns": "the atom (and its neighbours), its distance from the defect in Å, its initial-state shift in r²SCAN, and the change in that from the perfect film, in eV", "rows": ["O 177 (InGa2, was Ga3) 1.67 0.35 0.46", "Ga 48 (4 O, was 5 O) 1.97 0.37 0.74", "In 4 (6 O, was 5 O) 2.01 0.10 0.11", "O 96 (In2Ga) 2.08 0.33 0.09", "Ga 29 (5 O and 1 H, was 5 O) 2.10 0.26 0.03", "In 1 (4 O and 1 H, was 5 O) 2.12 0.42 0.42", "O 139 (In2Ga) 2.13 -0.14 0.00", "O 155 (In2Ga) 2.18 0.06 0.39", "Ga 31 (5 O) 2.32 -0.11 -0.21", "Ga 66 (4 O, was 5 O) 2.33 0.42 0.75", "O 129 (InGa2) 2.41 0.24 -0.11", "O 154 (Ga3) 2.44 -0.32 -0.16", "O 102 (InGa2) 2.48 0.29 0.64", "O 95 (In2Ga) 2.52 -0.17 -0.03", "O 137 (Ga3, was InGa2) 2.60 0.08 0.15", "O 166 (InGa2) 2.70 0.31 0.51", "O 75 (Ga3) 2.71 -0.19 -0.21", "O 144 (Ga3) 2.81 0.69 0.68", "O 98 (In2Ga) 2.87 -0.57 -0.04", "O 178 (Ga3) 2.91 0.20 -0.02", "O 157 (In2Ga) 2.93 0.00 -0.27", "O 109 (InGa2) 2.94 0.17 0.23", "In 6 (5 O) 2.99 0.20 0.05", "O 113 (Ga3) 3.02 0.20 -0.04", "In 3 (6 O, was 5 O) 3.02 -0.13 -0.21", "O 123 (Ga3) 3.08 0.03 -0.01", "O 111 (InGa2) 3.09 0.02 -0.15", "O 146 (In3Ga) 3.09 0.20 -0.02", "O 116 (Ga3) 3.16 -0.42 -0.53", "O 99 (Ga3) 3.18 0.52 0.29", "Ga 71 (4 O) 3.26 0.32 0.04", "Ga 38 (4 O) 3.28 -0.12 -0.37", "O 97 (In2Ga, was InGa2) 3.30 0.23 0.26", "Ga 69 (4 O) 3.34 0.60 0.34", "Ga 53 (5 O) 3.41 0.07 -0.02", "Ga 50 (5 O) 3.47 -0.16 -0.53", "In 2 (5 O) 3.56 0.03 -0.11", "Ga 33 (4 O) 3.64 0.07 0.28", "O 172 (In2Ga2) 3.81 -0.11 -0.07", "O 77 (In2Ga) 3.89 -0.20 0.00", "Ga 25 (5 O) 3.90 -0.27 -0.02", "O 165 (Ga3) 3.90 0.50 -0.05", "O 74 (InGa2) 3.98 0.09 -0.08", "O 173 (In2Ga2, was InGa2) 3.98 0.15 0.10"]}, "initial-state_shifts_in_r²SCAN_of_the_cell's_107_O": {"mean_change_from_the_perfect_film_of_the_29_within_4_Å_eV": 0.03, "greatest_eV": {"here": 1.24, "at_the_same_sites_in_the_perfect_film": 0.82}, "number_over_+0.8_eV": {"here": 2, "at_the_same_sites_in_the_perfect_film": 2}}, "mean_seconds_for_one_hole_on_16_vCPUs,_with_the_last_two_starting_from_r²SCAN's_orbitals": {"the start in PBEsol": 269, "r²SCAN": 404, "LAK": 490, "HSE06": 2555}, "run_times": ["r²SCAN ground state, with core levels and field gradients, in VASP, 2 runs (180 to 181 atoms): 662 to 766 s each on 16 vCPUs (Intel Xeon).", "single points with a core hole in r²SCAN, then LAK, then HSE06, in VASP, 3 runs (181 atoms): 3,012 to 4,208 s each on 16 vCPUs (AMD EPYC, Intel Xeon).", "LAK ground state, with core levels and field gradients, in VASP (181 atoms): 717 s on 16 vCPUs (Intel Xeon).", "HSE06 ground state, with core levels and field gradients, in VASP (181 atoms): 4,094 s on 16 vCPUs (AMD EPYC)."]}